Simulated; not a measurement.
{"formula": "Zr4Nb2Ga3C3", "space_group": "C2/c", "property": "Bader charges", "method": {"name": "r²SCAN, with Bader's analysis of the density", "program": "our DFT code", "known_error": "In our tests on over 100 crystals, our DFT code's and VASP's mean charges of an element differed by 0.01 e in the median, and by about 0.3 e at most, in perchlorates, where our DFT code's match a calculation with all the electrons."}, "notes": ["A Bader charge is not an oxidation state: in a salt it's usually smaller, and in an alloy it also counts how the atoms share the space.", "Our own script averages the atoms' charges, and gives any maximum of the density on a bond between two like atoms of a non-metal or metalloid to those atoms.", "Electrons between the atoms, as in an electride, count as an atom's unless the density has a maximum there."], "values": {"mean_charges_e": {"Zr": 1.65, "Nb": 1.27, "Ga": -0.98, "C": -2.06}, "mean_basin_volumes_Å3": {"Zr": 13.8, "Nb": 14.2, "Ga": 22.7, "C": 13.3}}, "structure": {"cell": {"a": 9.804, "b": 5.667, "c": 14.183, "beta": 103.34}, "sites": [["Zr", "8f", 0.1152, 0.0792, 0.0952], ["Zr", "8f", 0.2161, 0.0856, 0.4048], ["Nb", "8f", 0.0584, 0.4148, 0.9189], ["Ga", "4e", 0, 0.8696, 0.25], ["Ga", "8f", 0.1437, 0.4388, 0.2487], ["C", "4c", 0.25, 0.25, 0], ["C", "8f", 0.0822, 0.2533, 0.5001]], "relaxed_in": "r²SCAN", "starting_structure": "a calculated one from the Open Quantum Materials Database"}, "ground_state": {"method": "r²SCAN", "program": "our DFT code", "energy_above_hull_meV_per_atom": 1, "magnetic_order": "none"}, "run_times": {"this_property": ["Our DFT code, r²SCAN single point with Bader charges (24 atoms, 243 k-points): 21 s on 16 vCPUs (AMD EPYC)."]}}